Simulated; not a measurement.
{"material": "amorphous Si₂N₂O", "defect": "N vacancy", "method": "These results are calculated by density functional theory, in the hybrid HSE06 unless a key names another functional. The film is modelled by 6 periodic cells, with no surface, which were chosen from 32 for a low energy, a wide gap and few dangling bonds. First the learned potential PET-MAD-S 1.6 quenched 1 from the melt at about 60 K/ps, with springs to keep hot anions from pairing; learned NEP potentials quenched 5 from the melt at about 4 K/ps and a chosen density, with springs against gas molecules, and the learned PET-MAD-S 1.6 annealed those. r²SCAN then aged each by keeping whichever of over 100 local disturbances lowered it, and r²SCAN+rVV10 relaxed it to zero stress. Plain r²SCAN then relaxed its atoms once more. Each site is a random N atom of a cell. The film only relaxes about the defect, and isn't melted or annealed with it. The search can move the defect by a bond or more, and to another place at each charge. Our plane-wave PAW DFT code relaxed each charge at fixed volume and spin, first in r²SCAN (500 eV) from distorted starts and from the neighbouring charges' structures, and then in HSE06 (450 eV) from the best of those, at the k-point (¼, ¼, ¼), with Γ too for the band edges. Spin–orbit coupling and zero-point motion are left out. Charged cells have Kumagai and Oba's correction, and vertical levels that of Gake et al., both in our own code, with the film's dielectric constants from perturbation theory in r²SCAN, at Γ in one to three of its cells. A carrier that is trapped away from the defect gets a point charge of its own, even in a neutral cell. With a distant carrier the correction is rough, and can be off by more than the error stated below.", "known_error": "In our tests, mostly on vacancies, H and main-group guests in oxides and nitrides, a site's thermodynamic level in HSE06 moved by 0.05 eV in VASP at the same structures (root mean square), by 0.2 in a cell four times as large, and by 0.2 with 60% more starts, which moved a mean of six sites by 0.1. Most hardly moved, and a few by 1 eV or more. Those starts moved HSE06's vertical levels by 0.4 eV, and formation energies in both HSE06 and r²SCAN by 0.2, apart from two sites in Si₃N₄. Where we compared them, HSE06's gaps of such cells lay from about 1.5 eV under measured ones (SiO₂ and AlN) to about 1 over (Nb₂O₅), so whether a level near an edge is in a real film's gap isn't settled.", "check_against_measurements": "We found no measured level of an identified defect in an amorphous nitride. In HSE06, eleven vertical levels in amorphous oxides were 0.9 eV from measured absorption, photoemission and detrapping energies (root mean square), which misses our bar of 0.6, though an absorption also has the attraction that these leave out. The error in a change was 1.2 eV, against 2.1 for predicting none. HSE06's thermodynamic levels in two silicate glasses failed against redox potentials in melts: under 80% of pairs were in order, and changes were worse than predicting none. A melt compensates each charge and these cells don't, and the errors follow the defect's charge, by about 1 eV for each unit.", "warnings": ["Some of these results are doubtful; see the notes after them."], "definitions": "A level is the Fermi level at which two relaxed charges are equal in energy, whatever barrier lies between them. A vertical level keeps the atoms of its first charge, and has no attraction between electron and hole. Each method's edges are its own highest filled and lowest empty levels of the same cell with nothing added. They can be tail states, and they and the film's own traps can lie on the miscoordinated atoms that a fast quench leaves. U is the level at which a charge gains an electron less that at which it loses one. It is given only at sites where every carrier is on or beside the defect, so its mean needn't be the difference of the mean levels. A carrier counts as spread if under about half of it lies in a sphere of 15 atoms' volume. So small a cell can't hold a shallow, hydrogen-like state. A state with no unpaired electron is spin-restricted. Each method has its own state of each charge, which is the lowest that it found, except that one with a spread carrier has to be 0.7 eV lower to count, and one with a carrier trapped elsewhere 0.5 eV. Charges that weren't tried can be lower, as the film itself can trap further carriers. A bond is any contact within 0.45 Å of the covalent radii's sum that no third atom bridges at over 80°. But two cations, or two anions, that have two N or O neighbours in common count as bonded only if they share a filled orbital near the gap. Formation energies have the Fermi level at the method's own valence edge, and exchange atoms with N₂ molecules. They leave out what the glass itself gained, where undoing the defect shows a gain. That as first relaxed is of the vacancy where it was made, with no search. An atom's spin or share is that in its Voronoi cell. Where a state lists contacts between the film's cations, two that have an N or O neighbour in common appear only if they share a filled orbital near the gap. A real bond can be missing from that list.", "charges_tried": ["+2", "+1", "0", "−1"], "charges_left_out_as_too_large_for_the_cell": ["+3"], "site": "2 of 12", "place_angstrom": [6.69, 5.69, 8.48], "bonds_of_the_N_that_was_there_in_r2scan": "Si at 1.75, Si at 1.75, Si at 1.75 Å", "the_host_cells_atoms_by_number_of_bonds_in_r2scan": {"N": {"3": 44}, "O": {"2": 21, "3": 1}, "Si": {"4": 43, "5": 1}}, "structure_before_relaxing_made_from_the_r2scan_host": {"lattice_angstrom": [[11.263, -0.016, 0.034], [-0.017, 10.903, 0.056], [0.034, 0.056, 10.665]], "positions_angstrom": {"N1": [6.02, 0.72, 3.54], "N2": [8.65, 7.94, 7.77], "N3": [4.71, 7.51, 4.01], "N4": [7.74, 3.04, 8.18], "N5": [6.32, 3.41, 5.76], "N6": [2.37, 7.29, 5.45], "N7": [6.5, 10.7, 0.97], "N8": [9.62, 5.68, 1.91], "N9": [10.69, 3.6, 8.2], "N10": [6.73, 6.62, 5.93], "N11": [1.25, 10.53, 1.09], "N12": [2.36, 8.03, 0.31], "N13": [1.79, 3.39, 8.07], "N14": [4.74, 6.95, 9.86], "N15": [2.64, 7.97, 8.29], "N16": [4.61, 8.49, 6.54], "N17": [7.08, 6.24, 0.83], "N18": [3.99, 10.61, 2.2], "N19": [11.16, 1.14, 9.6], "N20": [6.16, 3.87, 10.51], "N21": [10.05, 3.63, 3.53], "N22": [0.13, 8.1, 6.72], "N23": [7.45, 0.67, 6.04], "N24": [9.88, 1.01, 4.5], "N25": [3.45, 3.3, 0.99], "N26": [0.91, 2.76, 0.24], "N27": [10.05, 10.53, 7.37], "N28": [9.3, 9.41, 5.38], "N29": [0.41, 9.38, 9.29], "N30": [7.08, 8.58, 10.02], "N31": [9.05, 10.04, 9.87], "N32": [0.37, 3.45, 5.36], "N33": [3.88, 5.75, 7.33], "N34": [4.93, 4.99, 4.56], "N35": [2.87, 6.47, 2.73], "N36": [0.07, 6.18, 4.13], "N37": [4.34, 9.75, 10.13], "N38": [4.14, 2.52, 3.79], "N39": [4.3, 4.11, 8.98], "N40": [4.5, 10.82, 5.25], "N41": [9.05, 2.83, 6.14], "N42": [6.81, 9.15, 4.66], "N43": [0.33, 7.7, 1.61], "O44": [0.87, 5.58, 6.73], "O45": [2.13, 9.99, 6.81], "O46": [8.67, 4.71, 10.08], "O47": [5.34, 8.25, 1.4], "O48": [2.15, 9.01, 3.32], "O49": [10.62, 1.09, 1.84], "O50": [9.45, 7.24, 10.31], "O51": [1.65, 5.37, 0.57], "O52": [4.24, 11.06, 7.78], "O53": [6.55, 0.19, 8.98], "O54": [9.15, 7.69, 3.39], "O55": [7.66, 3.94, 2.01], "O56": [3.64, 3.22, 6.32], "O57": [5.13, 4.85, 2.14], "O58": [8.9, 5.35, 7.1], "O59": [8.79, 10.11, 2.89], "O60": [8.21, 1.54, 2.19], "O61": [2.38, 0.68, 3.57], "O62": [4.5, 1.57, 9.88], "O63": [5.68, 2.27, 1.63], "O64": [7.86, 5.13, 4.17], "O65": [1.39, 3.97, 2.74], "Si66": [9.17, 3.78, 7.54], "Si67": [4.98, 9.83, 1.1], "Si68": [5.76, 7.96, 5.31], "Si69": [3.78, 10.08, 6.59], "Si70": [7.27, 4.25, 9.29], "Si71": [7.35, 10.28, 10.2], "Si72": [10.47, 6.95, 2.75], "Si73": [2.31, 10.43, 2.49], "Si74": [4.16, 0.69, 3.67], "Si75": [7.44, 2.35, 6.53], "Si76": [3.55, 8.22, 9.74], "Si77": [7.74, 6.49, 7.34], "Si78": [1.84, 6.79, 1.35], "Si79": [8.65, 8.37, 9.45], "Si80": [8.77, 5.95, 0.44], "Si81": [2.97, 7.76, 3.92], "Si82": [6.52, 4.7, 1.21], "Si83": [4.6, 3.12, 10.29], "Si84": [6.26, 10.78, 5.0], "Si85": [4.7, 3.4, 5.12], "Si86": [1.82, 3.86, 1.15], "Si87": [3.39, 7.29, 6.86], "Si88": [8.44, 8.99, 4.02], "Si89": [8.8, 4.58, 2.96], "Si90": [10.44, 10.63, 9.03], "Si91": [3.3, 4.08, 7.65], "Si92": [0.54, 2.77, 9.19], "Si93": [6.69, 1.04, 2.08], "Si94": [9.17, 0.13, 5.87], "Si95": [4.92, 0.19, 9.16], "Si96": [4.42, 5.98, 3.3], "Si97": [4.96, 5.7, 8.7], "Si98": [6.57, 5.06, 5.15], "Si99": [0.39, 1.11, 0.57], "Si100": [9.43, 0.71, 2.86], "Si101": [6.05, 7.44, 0.16], "Si102": [0.29, 4.42, 3.88], "Si103": [0.62, 4.0, 6.96], "Si104": [0.92, 8.96, 0.34], "Si105": [0.73, 6.83, 5.68], "Si106": [1.29, 8.92, 7.8], "Si107": [9.85, 8.82, 6.84], "Si108": [4.48, 3.11, 2.29], "Si109": [10.15, 2.64, 4.91]}}, "gap_in_hse06_ev": 4.63, "gap_in_r2scan_ev": 3.67, "levels": [{"charges": "+2/+1", "above_valence_edge_in_hse06_ev": 0.02, "below_conduction_edge_in_hse06_ev": 4.61, "above_valence_edge_in_r2scan_ev": -0.45, "notes_on_hse06": ["Here a carrier lies mainly on the film's atoms beyond the defect's first neighbours at charge +2, in a trap that the film has anyway or that the defect made, or the defect has moved."]}, {"charges": "+1/0", "above_valence_edge_in_hse06_ev": 3.01, "below_conduction_edge_in_hse06_ev": 1.62, "above_valence_edge_in_r2scan_ev": 2.24}, {"charges": "0/−1", "above_valence_edge_in_hse06_ev": 3.49, "below_conduction_edge_in_hse06_ev": 1.14, "above_valence_edge_in_r2scan_ev": 2.9}], "vertical_levels": [{"from_charge": "0", "to_charge": "+1", "above_valence_edge_in_hse06_ev": 0.83, "below_conduction_edge_in_hse06_ev": 3.79}, {"from_charge": "0", "to_charge": "−1", "above_valence_edge_in_hse06_ev": 4.97, "below_conduction_edge_in_hse06_ev": -0.34, "notes_on_hse06": ["Here it lies within the conduction band."]}, {"from_charge": "−1", "to_charge": "0", "above_valence_edge_in_hse06_ev": 1.58, "below_conduction_edge_in_hse06_ev": 3.04}], "u_by_charge_in_hse06_ev": {"0": 0.48}, "neutral_formation_energy_as_first_relaxed_in_hse06_ev": 4.63, "neutral_formation_energy_as_first_relaxed_in_r2scan_ev": 4.76, "states_in_hse06": [{"charge": "+2", "unpaired_electrons": 1, "carriers": "some trapped elsewhere in the film", "lowest_of_the_charges_tried_at_fermi_levels": "below 0.02 eV", "formation_energy_in_hse06_ev": 0.39, "formation_energy_in_r2scan_ev": 1.64, "correction_included_in_hse06_ev": 0.74, "N_atoms_that_moved_over_1.2_angstrom_and_may_have_moved_the_defect": 2, "shortest_new_or_shortened_unbridged_contacts_between_the_films_cations": ["Si87–Si97 at 2.38 Å"], "atoms_with_most_spin": [{"atom": "N1", "spin": 0.73, "from_where_the_vacancy_was_made_angstrom": 7.1, "bonds": "Si at 1.70, Si at 1.73, Si at 1.97 Å"}], "unpaired_electrons_tried_in_either_method": [1], "starts": {"HSE06": 3, "r²SCAN": 35}, "largest_force_ev_per_angstrom": 0.015, "relaxed_positions_of_atoms_that_moved_over_0.15_angstrom": {"N6": [2.5, 7.19, 5.53], "N13": [1.73, 2.87, 8.02], "N20": [6.02, 4.03, 10.41], "N30": [6.97, 8.65, 9.91], "N33": [4.02, 4.4, 8.75], "N37": [4.24, 9.94, 10.13], "N39": [6.58, 5.75, 8.34], "O44": [1.07, 5.44, 6.77], "O46": [8.57, 4.85, 10.0], "O53": [6.41, 0.41, 9.07], "O55": [7.71, 3.96, 1.82], "O56": [3.82, 2.87, 6.41], "O62": [4.21, 2.02, 9.24], "O64": [7.73, 5.09, 4.01], "Si70": [7.19, 4.37, 9.2], "Si83": [4.44, 3.51, 10.15], "Si87": [3.58, 7.31, 6.94], "Si91": [3.39, 3.04, 7.93], "Si92": [0.46, 2.63, 9.22], "Si95": [4.79, 0.31, 9.08], "Si97": [4.83, 5.95, 8.44], "Si103": [0.72, 3.87, 6.98], "Si105": [0.84, 6.71, 5.75]}}, {"charge": "+1", "unpaired_electrons": 0, "carriers": "on or beside the defect", "lowest_of_the_charges_tried_at_fermi_levels": "above 0.02 eV and below 3.01 eV", "formation_energy_in_hse06_ev": 0.4, "formation_energy_in_r2scan_ev": 1.19, "correction_included_in_hse06_ev": 0.22, "N_atoms_that_moved_over_1.2_angstrom_and_may_have_moved_the_defect": 2, "shortest_new_or_shortened_unbridged_contacts_between_the_films_cations": ["Si87–Si97 at 2.38 Å"], "unpaired_electrons_tried_in_either_method": [0, 2], "starts": {"HSE06": 1, "r²SCAN": 44}, "largest_force_ev_per_angstrom": 0.012, "relaxed_positions_of_atoms_that_moved_over_0.15_angstrom": {"N6": [2.5, 7.19, 5.54], "N13": [1.74, 2.87, 8.02], "N20": [6.03, 4.03, 10.41], "N30": [6.97, 8.65, 9.92], "N33": [4.02, 4.39, 8.76], "N37": [4.25, 9.92, 10.13], "N39": [6.6, 5.75, 8.36], "O44": [1.08, 5.43, 6.77], "O46": [8.58, 4.84, 10.01], "O53": [6.41, 0.39, 9.06], "O55": [7.71, 3.95, 1.83], "O56": [3.83, 2.88, 6.41], "O62": [4.22, 2.01, 9.24], "O64": [7.73, 5.09, 4.03], "Si70": [7.2, 4.37, 9.2], "Si83": [4.45, 3.5, 10.16], "Si87": [3.58, 7.31, 6.96], "Si91": [3.4, 3.03, 7.93], "Si92": [0.46, 2.63, 9.22], "Si95": [4.79, 0.3, 9.08], "Si97": [4.84, 5.95, 8.45], "Si103": [0.72, 3.86, 6.98], "Si105": [0.85, 6.71, 5.76]}}, {"charge": "0", "unpaired_electrons": 1, "carriers": "on or beside the defect", "lowest_of_the_charges_tried_at_fermi_levels": "above 3.01 eV and below 3.49 eV", "formation_energy_in_hse06_ev": 3.41, "formation_energy_in_r2scan_ev": 3.43, "N_atoms_that_moved_over_1.2_angstrom_and_may_have_moved_the_defect": 2, "shortest_new_or_shortened_unbridged_contacts_between_the_films_cations": ["Si87–Si97 at 2.42 Å"], "atoms_with_most_spin": [{"atom": "Si91", "spin": 0.61, "from_where_the_vacancy_was_made_angstrom": 4.3, "bonds": "O at 1.63, N at 1.71, N at 1.75 Å"}], "other_minima": [{"uncorrected_energy_over_this_in_hse06_ev": 1.22, "unpaired_electrons": 1}], "unpaired_electrons_tried_in_either_method": [1], "starts": {"HSE06": 2, "r²SCAN": 47}, "largest_force_ev_per_angstrom": 0.019, "relaxed_positions_of_atoms_that_moved_over_0.15_angstrom": {"N6": [2.5, 7.17, 5.56], "N13": [1.71, 2.93, 8.0], "N20": [6.04, 4.0, 10.4], "N33": [4.08, 4.26, 8.74], "N39": [6.6, 5.74, 8.36], "O44": [0.98, 5.46, 6.79], "O55": [7.7, 3.95, 1.86], "O56": [3.42, 3.5, 6.12], "O62": [4.46, 1.72, 9.79], "Si83": [4.49, 3.31, 10.14], "Si87": [3.6, 7.27, 6.97], "Si91": [3.38, 3.06, 7.69], "Si92": [0.46, 2.63, 9.2], "Si97": [4.83, 5.85, 8.49], "Si105": [0.84, 6.72, 5.76]}}, {"charge": "−1", "unpaired_electrons": 0, "carriers": "on or beside the defect", "lowest_of_the_charges_tried_at_fermi_levels": "above 3.49 eV", "formation_energy_in_hse06_ev": 6.9, "formation_energy_in_r2scan_ev": 6.33, "correction_included_in_hse06_ev": 0.32, "N_atoms_that_moved_over_1.2_angstrom_and_may_have_moved_the_defect": 2, "shortest_new_or_shortened_unbridged_contacts_between_the_films_cations": ["Si83–Si91 at 2.23 Å", "Si87–Si97 at 2.38 Å"], "unpaired_electrons_tried_in_either_method": [0], "starts": {"HSE06": 1, "r²SCAN": 42}, "largest_force_ev_per_angstrom": 0.038, "relaxed_positions_of_atoms_that_moved_over_0.15_angstrom": {"N6": [2.49, 7.22, 5.55], "N13": [1.64, 2.98, 7.98], "N16": [4.68, 8.62, 6.46], "N20": [5.94, 3.95, 10.32], "N33": [3.97, 4.54, 8.73], "N39": [6.6, 5.78, 8.34], "O46": [8.54, 4.75, 9.97], "O55": [7.72, 3.95, 1.76], "O62": [4.78, 1.52, 10.15], "O63": [5.79, 2.41, 1.65], "O64": [7.7, 5.07, 4.0], "Si70": [7.12, 4.34, 9.17], "Si82": [6.43, 4.62, 1.07], "Si83": [4.37, 3.14, 9.94], "Si87": [3.62, 7.34, 6.96], "Si91": [3.34, 3.14, 7.96], "Si92": [0.42, 2.67, 9.18], "Si97": [4.83, 5.97, 8.48]}}], "notes_on_the_results": {"warnings": ["In Si₃N₄, in both HSE06 and r²SCAN, a longer search lowered a few sites of defects in place of N by 2 eV or more, as the network rebonded about them, so these formation energies are the least settled."]}}